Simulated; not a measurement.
{"formula": "LuSc(BO3)2", "space_group": "R-3", "property": "band gap", "method": {"name": "HSE06, without phonons or spin–orbit coupling, but for the values that name the coupling", "program": "dft"}, "notes": ["Coordinates of k are in the reciprocal axes of the conventional cell."], "structure": {"cell": {"a": 4.838, "c": 15.722}, "sites": [["Lu", "3a", 0, 0, 0], ["Sc", "3b", 0, 0, 0.5], ["B", "6c", 0, 0, 0.2465], ["O", "18f", 0.0131, 0.291, 0.2475]], "relaxed_in": "r²SCAN", "starting_structure": "a calculated one from the Materials Project"}, "values": {"band_gap_eV": 6.59, "gap_type": "direct", "valence_top_at": "zone-boundary point k = (0, 0.5, 1)", "conduction_bottom_at": "zone-boundary point k = (0, 0.5, 1)", "least_direct_gap_eV": 6.59, "band_gap_with_spin_orbit_eV": 6.54}, "ground_state": {"method": "r²SCAN", "program": "dft", "energy_above_hull_meV_per_atom": 4, "band_gap_eV": 5.03, "magnetic_order": "none"}, "notes_on_the_results": {"notes": ["The gap with spin–orbit coupling is HSE06's, less the 0.05 eV that the coupling takes from the gap in r²SCAN on this structure."], "on_the_method": {"known_error": "In our tests on 19 crystals other than halides to which it gave over 6 eV, HSE06 missed the measured gap, mostly an edge of absorption, by 0.65 eV on average, and was usually too narrow."}}, "run_times": {"this_property": ["HSE06 single point (10 atoms, 4×4×4 k-mesh): 10 s on 16 vCPUs (Intel Xeon).", "r²SCAN+SOC single point with band energies (10 atoms, 98 k-points, with a search for the band edges over many further k-points): 7 s on 16 vCPUs (Intel Xeon).", "Together these used 4.5 vCPU-minutes.", "Of these, the runs added for a study of the band edges with spin–orbit coupling (methods run: r²SCAN+SOC) used 1.9 vCPU-minutes.", "A calculation may also rest on runs that weren't added for it."]}}